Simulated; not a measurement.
{"formula": "In2Ga9Al", "space_group": "P4/mmm", "property": "plasma frequency and Fermi velocity", "method": {"name": "r²SCAN", "program": "The DFT code and BoltzTraP2 26.3.1", "known_error": "In our tests on 28 metals, its plasma frequencies missed the measured ones by 13% in the median and were mostly too high, most of all in the magnets Fe and FeSn, at 1.7 and 2.6 times the measured."}, "notes": ["BoltzTraP2 interpolated the bands from 1467 irreducible k-points. The sums over the Fermi surface are at 300 K, without spin–orbit coupling. The plasma frequency is Drude's, unscreened. All electrons are taken to have one mean free path λ, which isn't calculated. Correlations that make electrons heavier are left out."], "caution": "The crystal's structure or ground state is in some doubt; see the notes after the results.", "structure": {"cell": {"a": 3.852, "c": 15.787}, "sites": [["In", "2g", 0, 0, 0.3505], ["Ga", "1c", 0.5, 0.5, 0], ["Ga", "2e", 0, 0.5, 0.5], ["Ga", "2h", 0.5, 0.5, 0.2706], ["Ga", "4i", 0, 0.5, 0.1408], ["Al", "1a", 0, 0, 0]], "relaxed_in": "r²SCAN", "starting_structure": "a calculated one from the Alexandria database"}, "values": {"plasma_frequency_eV": 8.12, "rms_fermi_velocity_1e5_m_per_s": 11.2, "resistivity_times_mean_free_path_1e-16_ohm_m2": 8.93, "lowest_plasma_frequency_eV": 5.51, "highest_plasma_frequency_eV": 9.14, "resistivity_times_mean_free_path_along_best_axis_1e-16_ohm_m2": 7.28, "resistivity_times_mean_free_path_along_worst_axis_1e-16_ohm_m2": 16.4}, "ground_state": {"method": "r²SCAN", "program": "dft", "energy_above_hull_meV_per_atom": 112, "magnetic_order": "none"}, "notes_on_the_results": {"notes": ["The plasma frequency is 9.14 eV in the ab plane and 5.51 along c, with a root mean square of 8.12. On their own k-mesh, these sums have 0.39 states per eV and atom at the Fermi level.", "The resistivity times λ is 7.28 × 10⁻¹⁶ Ω m² in the ab plane and 16.4 along c, with a harmonic mean of 8.93.", "The remaining notes are on the crystal's structure and ground state.", "The crystal's relaxation moved far from the starting structure."]}, "run_times": {"this_property": ["r²SCAN single point with band energies (12 atoms, 196 k-points, bands at 44 k-points): 16 s on 4 vCPUs (AMD EPYC).", "r²SCAN single point with band energies, 8 runs (12 atoms, 196 k-points): from 11 s (bands at 98 k-points) to 47 s (bands at 1,467 k-points) on 16 vCPUs (AMD EPYC), summing to 2.9 min.", "BoltzTraP2, band interpolation and Boltzmann transport, 5 runs (12 atoms): from 17 s (13 bands, 98 irreducible k-points) to 36 s (13 bands, 1,467 irreducible k-points) on 4 vCPUs (AMD EPYC), summing to 2.0 min.", "Together these used 56 vCPU-minutes."]}}